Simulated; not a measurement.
{"series": "Knocking atoms off Si(111), with one H on each top Si atom, then modified (H replaced by F: 1 in the cell, or 0.9 per nm²), along the normal", "what_changes": "the kicked atoms", "about": "These values are gathered from the members' own records, and the series may have further members that aren't given here. A pair of members is compared in the methods that have both. The methods disagree on it if two put it in opposite orders, each by more than any stated margin, and it's otherwise too close to tell if one is within that margin. Signs are counted likewise. A percentage is null where the mean size is within the margin. Agreement between methods doesn't show that they're right.", "quantities": [{"quantity": "the least kick that takes it off, in eV", "methods_and_checks": ["Molecular dynamics in r²SCAN in VASP, on few k-points, with each threshold found to within 3%. Where surfaces are compared, each has one site, chosen for its few bonds to the host, and beside a foreign atom if any is. It needn't be the easiest site. A group's atoms all get the same velocity, and the threshold for a recoil of just one of them could be quite different. A sample was searched again in other functionals. Three thresholds in r²SCAN were checked against electron-beam damage. A threshold's largest part is the energy to free an atom, which was checked by 24 elements' cohesive energies, without zero-point or spin–orbit terms. In r²SCAN those are a mean of 0.36 eV (6%) off, and the differences between elements 0.51 eV (25%), of which 94% have the right sign. The three thresholds meet the marks that were set beforehand, but those differences miss theirs, of 20%, so a comparison between elemental solids is rough."], "members": [{"member": "F from atom 70, with 1 bond to Si", "r²SCAN": 6.5}, {"member": "SiF from atom 58, with 3 bonds to Si", "r²SCAN": 7.7}]}, {"quantity": "the frozen removal energy, in eV", "methods_and_checks": ["In VASP, on few k-points. The energy to take the kicked atoms far away with every atom frozen, theirs and the slab's, as single points on the r²SCAN structure. The slab and the free atoms are each neutral, and each the lowest that a few starting spins led to. The other methods start from r²SCAN's electronic states, and only rVV10 has long-range dispersion. Nothing relaxes, so it's more than a desorption energy. It can't be measured."], "members": [{"member": "F from atom 70, with 1 bond to Si", "r²SCAN": 5.82, "r²SCAN+rVV10": 5.86, "PBEsol": 6.18, "RPBE": 5.6, "HSE06": 5.71}, {"member": "SiF from atom 58, with 3 bonds to Si", "r²SCAN": 6.29, "r²SCAN+rVV10": 6.46, "PBEsol": 6.1, "RPBE": 5.39, "HSE06": 6.41}], "agreement": {"margin": 0.1, "all methods": {"on_each_member's_sign": {"agree": 2, "disagree": 0}, "on_each_pair's_order": {"agree": 0, "disagree": 1}}, "r²SCAN+rVV10 against r²SCAN": {"on_each_member's_sign": {"agree": 2, "disagree": 0}, "on_each_pair's_order": {"agree": 1, "disagree": 0}, "mean_difference": 0.105, "mean_absolute_difference_as_percent_of_the_mean_size": 1.7, "mean_absolute_difference_in_changes_between_members_as_percent_of_their_mean_size": 27.7}, "PBEsol against r²SCAN": {"on_each_member's_sign": {"agree": 2, "disagree": 0}, "on_each_pair's_order": {"agree": 0, "disagree": 0, "too_close_to_tell": 1}, "mean_difference": 0.085, "mean_absolute_difference_as_percent_of_the_mean_size": 4.5, "mean_absolute_difference_in_changes_between_members_as_percent_of_their_mean_size": 117.0}, "RPBE against r²SCAN": {"on_each_member's_sign": {"agree": 2, "disagree": 0}, "on_each_pair's_order": {"agree": 0, "disagree": 1}, "mean_difference": -0.56, "mean_absolute_difference_as_percent_of_the_mean_size": 9.2, "mean_absolute_difference_in_changes_between_members_as_percent_of_their_mean_size": 144.7}, "HSE06 against r²SCAN": {"on_each_member's_sign": {"agree": 2, "disagree": 0}, "on_each_pair's_order": {"agree": 1, "disagree": 0}, "mean_difference": 0.005, "mean_absolute_difference_as_percent_of_the_mean_size": 1.9, "mean_absolute_difference_in_changes_between_members_as_percent_of_their_mean_size": 48.9}}}]}